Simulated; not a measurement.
{"film": "amorphous In–Zn oxide (In:Zn = 2:1)", "defect": "none", "method": "Plane-wave PAW DFT in VASP 6.6.1, with the potentials In_d, Ga_d_GW, Zn, O and H, at 450 eV, in a periodic amorphous cell of about 72 metal atoms, made self-consistent at the one k-point (¼, ¼, ¼). Each run begins with a rough one in PBEsol, which in a charged cell gives a BRMIX warning, as it starts from neutral atoms. Every run is a single point at a structure that r²SCAN relaxed in our DFT code, in a cell that a learned potential had quenched. r²SCAN and LAK are meta-GGAs, and HSE06 is a screened hybrid. A quadrupole coupling, as NMR sees it, is C_Q = eQV_zz/h, where V_zz is the largest principal value in size of the electric field gradient at the nucleus, with the atoms at rest and no spin. η is that tensor's asymmetry, from 0 to 1, and near 1 the sign of C_Q means little. Q is 2.85783 for ²H, −25.58 for ¹⁷O, 772 for ¹¹⁵In, 107 for ⁷¹Ga and 122 for ⁶⁷Zn, in mb (Pyykkö, Mol. Phys. 116, 1328, 2018), the last good to 8%. The cores are frozen, so their polarisation is left out. Semicore r²SCAN frees the s and p shells under the metals' d shells, with their _sv_GW potentials at 520 eV. In, Ga and Zn count as bonded to O within 2.65, 2.35 and 2.5 Å, and to H within 2.45, 2.2 and 2.25, and H to O within 1.3.", "film's_making": "The film is modelled by 8 cubic, periodic and stoichiometric cells of 168 atoms, with no surface and no hydrogen of their own. A learned potential cooled each from a melt, at 30 K/ps from 1,900 to 700 K, at no pressure. Most compositions were cooled more slowly, but those like this one then tend to crystallise. r²SCAN relaxed the cells to zero pressure, though a cube keeps a shear stress of about 1 GPa, and aged them: it put a vacancy (neutral, and +2) or a proton at each O, or a hydride beside each metal atom, relaxed, undid that and relaxed again, and kept any form that was over 0.04 eV lower with no O–O or metal–metal bond. A wider search can still find lower ones. A sputtered or ALD film isn't made so, and its structure may differ.", "known_errors": "Against PySCF's r²SCAN with all electrons in 11 small molecules, the gradients at In, Ga and Zn were on average 10 to 12% too small with the usual potentials, and 2 to 4% with semicore ones, which free the next s and p shells. With either they were about 4% too small at O, and 3% too large at H. In four cells of amorphous InGaZnO₄, semicore potentials raised In's by 10%, Ga's by 9% and Zn's by 4%. No value here is corrected for that. In five defects' cells with the usual potentials, a cutoff of 600 eV or four k-points moved an element's in r²SCAN by under 1% on average. No larger cell was tried, and no second code has repeated a film.", "lab_check": "Against seven measured couplings of Zn, Ga and O in crystalline oxides and hydroxides, r²SCAN's median miss was 20%, which misses our bar of 15%, LAK's 20% and HSE06's 18%. r²SCAN's were 20 to 26% too small at three Ga, 43% at the one Zn, and up to 17% too large at three O. With semicore potentials, which we tried afterwards, its median miss was 18%. We found none at In or H, or in a film.", "series": "Quadrupole couplings: perfect cells of amorphous In–Zn oxide (In:Zn = 2:1)", "cell": {"name": "cell 1", "atoms": "In48 Zn24 O96", "side_Å": 13.05, "film's_density_g/cm³": 6.48}, "¹¹⁵In": {"columns": "the atom (and its neighbours), its shortest and longest bonds in Å, C_Q in MHz in r²SCAN, LAK, HSE06 and semicore r²SCAN, and η in r²SCAN", "rows": ["0 (6 O) 2.08 2.56 212 210 221 232 0.96", "1 (6 O) 2.10 2.22 -107 -105 -113 -115 0.33", "2 (5 O) 2.04 2.23 -253 -251 -267 -273 0.95", "3 (6 O) 2.10 2.30 -182 -180 -192 -190 0.59", "4 (5 O) 2.08 2.21 279 272 296 316 0.83", "5 (5 O) 2.06 2.30 165 162 173 184 0.67", "6 (6 O) 2.05 2.42 -327 -326 -345 -344 0.12", "7 (6 O) 2.11 2.37 178 176 189 202 0.79", "8 (5 O) 2.05 2.13 298 295 313 340 0.21", "9 (5 O) 2.01 2.27 -258 -255 -276 -280 0.51", "10 (6 O) 2.06 2.51 193 191 205 211 0.90", "11 (6 O) 2.16 2.37 193 192 202 196 0.72", "12 (5 O) 2.10 2.25 -183 -178 -193 205 0.94", "13 (6 O) 2.05 2.37 225 224 235 231 0.98", "14 (5 O) 2.06 2.28 -258 -258 -271 -268 0.56", "15 (5 O) 2.07 2.20 142 139 149 145 0.82", "16 (5 O) 2.07 2.31 378 373 399 423 0.67", "17 (6 O) 2.08 2.27 112 112 118 129 0.57", "18 (5 O) 2.04 2.18 275 273 289 303 0.54", "19 (6 O) 2.03 2.32 -247 -247 -259 -258 0.41", "20 (5 O) 2.04 2.33 -166 -165 -175 -172 0.32", "21 (5 O) 2.10 2.28 289 287 307 325 0.23", "22 (5 O) 2.05 2.28 -224 -222 -238 -239 0.18", "23 (6 O) 2.12 2.41 -193 -192 -203 -208 0.29", "24 (6 O) 2.07 2.27 -121 -120 -127 122 0.86", "25 (4 O) 2.05 2.12 191 189 203 205 0.76", "26 (6 O) 2.10 2.62 201 200 209 210 0.91", "27 (6 O) 2.09 2.51 248 246 262 267 0.83", "28 (5 O) 2.01 2.31 -253 -250 -269 -281 0.35", "29 (4 O) 2.06 2.16 -344 -341 -368 -372 0.43", "30 (5 O) 2.05 2.20 -212 -211 -224 -230 0.37", "31 (5 O) 2.12 2.20 232 229 246 269 0.83", "32 (6 O) 2.14 2.33 -113 -111 -118 -128 0.56", "33 (6 O) 2.14 2.21 -82 -81 -87 -84 0.18", "34 (6 O) 2.05 2.39 -290 -290 -305 -298 0.18", "35 (6 O) 2.11 2.34 192 191 199 210 0.27", "36 (5 O) 2.07 2.24 -297 -295 -315 -321 0.77", "37 (6 O) 2.07 2.34 -240 -238 -253 -257 0.90", "38 (4 O) 2.03 2.18 -286 -281 -304 -311 0.76", "39 (6 O) 2.12 2.39 -166 -165 -174 -171 0.76", "40 (6 O) 2.12 2.24 -111 -109 -116 -116 0.71", "41 (6 O) 2.11 2.27 191 189 201 218 0.58", "42 (5 O) 2.13 2.20 262 258 279 302 0.38", "43 (6 O) 2.09 2.50 -259 -256 -275 -285 0.88", "44 (6 O) 2.11 2.31 234 232 245 248 0.61", "45 (5 O) 2.09 2.19 -244 -241 -257 -263 0.91", "46 (6 O) 2.09 2.52 263 260 277 282 0.32", "47 (6 O) 2.09 2.39 262 258 274 287 0.63"], "mean_size_of_C_Q_MHz": {"all": {"r²SCAN": 221, "LAK": 219, "HSE06": 234, "semicore r²SCAN": 240}, "the 3 with 4 O": {"r²SCAN": 274, "LAK": 270, "HSE06": 292, "semicore r²SCAN": 296}, "the 19 with 5 O": {"r²SCAN": 246, "LAK": 243, "HSE06": 260, "semicore r²SCAN": 270}, "the 26 with 6 O": {"r²SCAN": 198, "LAK": 196, "HSE06": 208, "semicore r²SCAN": 211}}}, "⁶⁷Zn": {"columns": "the atom (and its neighbours), its shortest and longest bonds in Å, C_Q in MHz in r²SCAN, LAK, HSE06 and semicore r²SCAN, and η in r²SCAN", "rows": ["48 (4 O) 1.90 2.14 -25.0 -25.2 -26.3 -26.0 0.57", "49 (5 O) 1.98 2.17 25.9 26.5 26.0 26.9 0.14", "50 (4 O) 1.93 2.01 -18.2 -18.3 -19.3 -18.9 0.91", "51 (5 O) 1.94 2.26 21.3 21.9 21.9 21.6 0.46", "52 (5 O) 1.99 2.22 10.0 10.2 10.1 10.5 0.36", "53 (4 O) 1.96 2.07 19.8 20.2 20.5 19.9 0.88", "54 (5 O) 1.94 2.14 -10.7 -10.9 -10.9 11.5 0.96", "55 (4 O) 1.91 2.05 19.2 19.7 19.8 19.6 0.87", "56 (4 O) 1.93 2.09 -21.4 -21.8 -22.4 -22.4 0.56", "57 (4 O) 1.94 2.00 -19.5 -19.7 -20.4 -19.3 0.96", "58 (4 O) 1.92 2.05 -19.2 -19.5 -20.1 -19.1 0.79", "59 (4 O) 1.88 2.05 20.6 21.0 21.2 20.8 0.95", "60 (4 O) 1.95 2.01 14.0 14.2 14.4 14.0 0.74", "61 (4 O) 1.91 2.15 25.5 25.8 25.7 25.8 0.47", "62 (4 O) 1.87 2.06 -26.5 -26.8 -28.3 -27.6 0.39", "63 (4 O) 1.95 2.05 19.5 20.0 20.0 20.2 0.85", "64 (5 O) 1.93 2.30 23.8 24.2 24.3 24.2 0.86", "65 (4 O) 1.88 2.03 30.6 31.0 31.2 32.3 0.83", "66 (4 O) 1.95 2.05 17.0 17.3 17.4 17.5 0.77", "67 (4 O) 1.87 2.33 35.7 36.2 36.6 36.8 0.86", "68 (5 O) 1.92 2.11 -5.5 -5.5 -6.1 -5.3 0.40", "69 (4 O) 1.95 2.04 -14.3 -14.5 -15.0 -15.3 0.94", "70 (4 O) 1.91 2.12 21.1 21.5 21.6 21.4 0.66", "71 (4 O) 1.91 2.03 -21.4 -21.7 -22.4 -22.2 0.12"], "mean_size_of_C_Q_MHz": {"all": {"r²SCAN": 20.2, "LAK": 20.6, "HSE06": 20.9, "semicore r²SCAN": 20.8}, "the 18 with 4 O": {"r²SCAN": 21.6, "LAK": 21.9, "HSE06": 22.4, "semicore r²SCAN": 22.2}, "the 6 with 5 O": {"r²SCAN": 16.2, "LAK": 16.6, "HSE06": 16.6, "semicore r²SCAN": 16.7}}}, "¹⁷O": {"columns": "the atom (and its neighbours), its shortest and longest bonds in Å, C_Q in MHz in r²SCAN, LAK, HSE06 and semicore r²SCAN, and η in r²SCAN", "rows": ["72 (In3Zn) 1.99 2.33 -3.59 -3.46 -3.75 -3.57 0.21", "73 (In3) 2.05 2.34 -4.19 -3.94 -4.44 -4.15 0.18", "74 (In4) 2.13 2.27 -3.49 -3.31 -3.65 -3.47 0.96", "75 (In4) 2.10 2.20 -2.31 -2.15 -2.43 -2.29 0.68", "76 (In4) 2.10 2.25 2.41 2.27 2.46 2.38 0.57", "77 (In4) 2.10 2.27 -1.83 -1.70 -1.96 -1.81 0.57", "78 (In3Zn) 1.99 2.37 -1.76 -1.68 -1.84 -1.75 0.35", "79 (In3) 2.04 2.15 4.59 4.20 4.89 4.59 0.49", "80 (In3Zn) 1.99 2.21 1.75 1.69 1.79 1.72 0.71", "81 (In3Zn) 1.99 2.17 1.30 1.23 1.40 1.29 0.75", "82 (In3) 2.01 2.37 4.99 4.50 5.34 4.99 0.32", "83 (Zn4) 1.90 2.11 2.88 2.80 2.91 2.87 0.54", "84 (In3Zn) 2.04 2.24 2.87 2.64 3.04 2.86 0.07", "85 (In4) 2.07 2.30 -1.65 -1.53 -1.72 -1.64 0.50", "86 (In2Zn2) 1.95 2.21 1.34 1.35 -1.32 1.33 0.95", "87 (In2Zn) 1.92 2.07 5.40 5.01 5.64 5.38 0.55", "88 (In2Zn2) 1.92 2.39 1.44 1.30 1.52 1.43 0.67", "89 (In3Zn) 1.97 2.18 -1.39 -1.30 -1.53 -1.40 0.25", "90 (InZn3) 1.91 2.22 2.89 2.79 2.97 2.88 0.36", "91 (In4) 2.14 2.28 -1.94 -1.83 -2.04 -1.92 0.60", "92 (In4) 2.14 2.28 3.04 2.89 3.18 3.02 0.12", "93 (In3) 2.09 2.13 3.68 3.46 3.84 3.67 0.18", "94 (In3Zn) 1.96 2.41 3.32 3.10 3.41 3.30 0.64", "95 (In3) 2.05 2.13 5.53 5.15 5.84 5.51 0.65", "96 (In2Zn2) 1.94 2.27 -0.83 -0.82 -0.90 -0.83 0.81", "97 (InZn3) 1.97 2.06 -0.86 0.83 -0.99 -0.86 0.90", "98 (In4) 2.09 2.31 2.88 2.77 2.98 2.86 0.92", "99 (In3Zn) 1.94 2.26 2.72 2.59 2.78 2.69 0.13", "100 (In4) 2.17 2.23 -1.93 -1.80 -2.07 -1.90 0.69", "101 (In2Zn2) 1.94 2.33 2.51 2.32 2.70 2.51 0.89", "102 (In3) 2.06 2.11 -4.24 -3.91 -4.48 -4.21 0.96", "103 (In2Zn2) 2.03 2.10 2.71 2.50 2.88 2.70 0.45", "104 (In3Zn2) 2.11 2.32 1.96 1.86 2.12 1.96 0.90", "105 (In4) 2.16 2.32 -1.96 -1.81 -2.14 -1.95 0.83", "106 (In2Zn2) 1.93 2.39 1.17 1.13 1.27 1.17 0.42", "107 (In3) 2.10 2.16 3.38 3.10 3.63 3.38 0.65", "108 (In2Zn2) 1.96 2.20 -0.80 -0.84 -0.79 -0.80 0.24", "109 (In4) 2.14 2.28 -1.48 -1.43 -1.56 -1.47 0.37", "110 (In3) 2.03 2.13 3.75 3.40 4.03 3.75 0.35", "111 (In3Zn) 2.05 2.28 -3.55 -3.36 -3.69 -3.52 0.86", "112 (In3Zn) 2.01 2.37 1.66 1.53 1.77 1.66 0.25", "113 (In5) 2.22 2.62 -1.03 -1.01 -1.06 -1.03 0.88", "114 (In2Zn) 1.95 2.16 4.99 4.74 5.17 4.96 0.59", "115 (In3Zn) 1.99 2.20 1.84 1.82 1.83 1.84 0.86", "116 (In2Zn) 1.91 2.12 4.51 4.19 4.74 4.51 0.27", "117 (In2Zn2) 1.94 2.14 2.33 2.15 -2.52 2.32 0.98", "118 (In2Zn) 1.87 2.17 5.19 4.77 5.48 5.19 0.53", "119 (In3Zn) 2.01 2.23 -2.91 -2.80 -2.95 -2.88 0.44", "120 (InZn3) 1.87 2.31 2.53 2.39 2.61 2.52 0.78", "121 (In2Zn2) 1.97 2.30 3.43 3.17 3.61 3.41 0.32", "122 (In2Zn) 1.99 2.05 4.65 4.15 4.94 4.63 0.27", "123 (In2Zn) 1.97 2.21 -1.99 -1.79 -2.21 -1.99 0.74", "124 (In3) 2.06 2.15 4.98 4.56 5.31 4.97 0.47", "125 (In4) 2.12 2.27 1.88 1.75 1.99 1.86 0.57", "126 (In2Zn3) 2.09 2.37 -1.25 -1.19 -1.34 -1.25 0.72", "127 (In3Zn) 2.08 2.19 1.50 1.31 1.71 1.50 0.65", "128 (In3Zn) 2.03 2.16 3.01 -2.81 3.23 2.99 0.99", "129 (In2Zn2) 2.01 2.32 2.63 2.51 2.73 2.63 0.61", "130 (In3Zn) 2.06 2.17 0.92 0.82 1.01 0.93 0.60", "131 (In4) 2.12 2.22 -2.51 -2.41 -2.59 -2.49 0.56", "132 (In4) 2.06 2.23 -2.33 -2.20 -2.44 -2.30 0.29", "133 (InZn2) 1.94 2.10 4.26 3.94 4.50 4.26 0.84", "134 (In4Zn) 2.09 2.51 1.63 1.50 1.79 1.62 0.80", "135 (In3) 2.10 2.15 5.03 4.64 5.28 5.02 0.68", "136 (In2Zn2) 2.04 2.22 3.60 3.32 3.83 3.59 0.45", "137 (In3Zn) 1.94 2.29 -2.33 -2.20 -2.48 -2.31 0.49", "138 (In4) 2.13 2.26 1.24 1.12 1.32 1.24 0.45", "139 (In2Zn2) 2.01 2.19 4.16 3.83 4.36 4.15 0.75", "140 (In3Zn) 2.01 2.50 2.71 2.45 2.94 2.70 0.36", "141 (In3Zn) 1.91 2.34 1.71 1.63 1.74 1.71 0.85", "142 (In4) 2.14 2.22 2.53 2.36 2.70 2.51 0.38", "143 (In2Zn2) 2.05 2.13 2.72 2.53 2.89 2.71 0.90", "144 (In2Zn2) 1.95 2.32 1.73 1.67 -1.84 1.72 0.95", "145 (In3Zn) 2.02 2.24 -2.09 -1.89 -2.26 -2.07 0.57", "146 (In4) 2.18 2.30 -1.83 -1.71 -1.94 -1.81 0.06", "147 (In2Zn) 1.88 2.20 5.00 4.58 5.27 4.99 0.66", "148 (In3Zn) 2.05 2.24 3.14 2.95 3.32 3.12 0.84", "149 (In3) 2.09 2.14 4.06 3.74 4.32 4.05 0.48", "150 (InZn2) 1.88 2.10 4.15 3.79 4.41 4.15 0.74", "151 (InZn3) 1.93 2.45 -1.54 -1.46 -1.60 -1.54 0.61", "152 (In2Zn) 1.99 2.15 5.37 5.08 5.58 5.35 0.13", "153 (In4Zn) 1.94 2.56 1.96 1.83 2.08 1.97 0.59", "154 (In2Zn2) 1.97 2.27 2.26 2.21 2.22 2.23 0.75", "155 (In3Zn) 1.98 2.12 -1.54 -1.53 -1.59 -1.53 0.07", "156 (In3Zn) 1.94 2.42 -2.92 -2.77 -3.09 -2.92 0.66", "157 (In2Zn2) 2.00 2.19 -2.70 -2.57 -2.80 -2.69 0.56", "158 (In2Zn2) 1.96 2.14 2.55 2.40 2.68 2.53 0.58", "159 (In2Zn) 1.99 2.18 -3.47 -3.29 -3.68 -3.46 0.61", "160 (In3) 2.07 2.15 2.73 2.50 2.94 2.72 0.68", "161 (In2Zn2) 2.01 2.15 -2.14 -1.97 -2.31 -2.12 0.83", "162 (In3Zn) 2.03 2.30 3.43 3.17 3.67 3.43 0.95", "163 (In3Zn) 2.00 2.28 1.53 1.39 1.59 1.51 0.82", "164 (In3Zn) 2.07 2.24 -1.42 -1.24 -1.58 -1.43 0.36", "165 (InZn3) 1.93 2.22 -2.46 -2.31 -2.58 -2.46 0.39", "166 (In2Zn2) 1.91 2.17 -1.49 -1.39 -1.51 -1.47 0.61", "167 (In3) 2.12 2.23 3.94 3.62 4.16 3.92 0.49"], "mean_size_of_C_Q_MHz": {"all": {"r²SCAN": 2.73, "LAK": 2.55, "HSE06": 2.88, "semicore r²SCAN": 2.72}, "the 24 with 3 metals": {"r²SCAN": 4.34, "LAK": 4.0, "HSE06": 4.59, "semicore r²SCAN": 4.32}, "the 67 with 4 metals": {"r²SCAN": 2.24, "LAK": 2.1, "HSE06": 2.35, "semicore r²SCAN": 2.22}, "the 5 with 5 metals": {"r²SCAN": 1.56, "LAK": 1.48, "HSE06": 1.68, "semicore r²SCAN": 1.57}}}, "run_times": ["r²SCAN ground state, with core levels and field gradients, in VASP (168 atoms): 677 s on 16 vCPUs (AMD EPYC).", "LAK ground state, with core levels and field gradients, in VASP (168 atoms): 855 s on 16 vCPUs (Intel Xeon).", "HSE06 ground state, with core levels and field gradients, in VASP (168 atoms): 2,356 s on 16 vCPUs (Intel Xeon).", "semicore r²SCAN ground state, with core levels and field gradients, in VASP (168 atoms): 2,890 s on 16 vCPUs (Intel Xeon)."]}